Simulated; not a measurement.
{"formula": "CsSb(PO4)2", "space_group": "P-3", "property": "surface energy and band edges", "of": {"face": "(1 0 -1 0)", "termination": "O (out of PO2), with PO (out of PO2) at 1.33 Å and O at 1.49 Å beneath it as cut"}, "method": {"name": "r²SCAN on a slab, with HSE06 for the band edges that are marked so", "program": "dft", "known_error": "In our tests on ten faces, ionisation energies were on average 0.4 eV off in HSE06 and 0.8 in r²SCAN, and up to 1.1 and 1.7 too low (MgO), and seven faces' affinities 0.3 and 0.4 eV off on average, and up to 0.9 and 1.2; the surface energy is untested."}, "notes": ["The band edges are the crystal's own, and leave out the face's states in the gap.", "The cut isn't flat, but goes round some atoms.", "The cut breaks 4.4 Cs–O (3.14 Å) and 4.4 Sb–O (1.96 Å) bonds per nm², for the two new faces together.", "The slab is bare and stoichiometric. A learned potential (PET-OMat) chose its cut and starting positions, from which r²SCAN relaxed it, with its middle held. A reconstruction may have been missed.", "The values leave out spin–orbit coupling.", "The remaining notes are on the crystal's structure and ground state.", "The gap in r²SCAN is typically 20 to 30% too narrow, by our tests."], "caution": "Some of these results are doubtful; see the notes after them.", "values": {"surface_energy_J_per_m2": 0.59, "ionisation_energy_eV": 8.41, "electron_affinity_eV": 4.31, "ionisation_energy_hse06_eV": 9.27, "electron_affinity_hse06_eV": 4.03, "gap_at_face_eV": 3.47, "filled_surface_states_above_valence_top_eV": 0.26, "empty_surface_states_below_conduction_bottom_eV": 0.36, "tensile_surface_stress_averaged_over_directions_N_per_m": 0.9, "outer_atoms_move_out_from_slab_middle_A": {"O": -1.2}}, "structure": {"cell": {"a": 4.851, "c": 9.269}, "sites": [["Cs", "1a", 0, 0, 0], ["Sb", "1b", 0, 0, 0.5], ["P", "2d", "1/3", "2/3", 0.3123], ["O", "2d", "1/3", "2/3", 0.1528], ["O", "6g", 0.0551, 0.3498, 0.3745]], "relaxed_in": "r²SCAN", "starting_structure": "a measured one from the Crystallography Open Database", "slab": {"atoms": 60, "thickness_A": 21.0, "surface_cell": {"a": 4.85, "b": 9.27, "gamma": 90.0}}}, "ground_state": {"method": "r²SCAN", "program": "dft", "energy_above_hull_meV_per_atom": 0, "magnetic_order": "none"}, "notes_on_the_results": {"notes": ["Relaxing moves O atoms by up to 1.6 Å, so the values are of a face that has rearranged, and may no longer end as it was cut."]}, "run_times": {"this_property": ["The learned potential PET-OMat, first guess at the structure, which DFT may not use (12 atoms): 9 s on 4 vCPUs (Intel Xeon).", "The learned potential PET-OMat, screening and relaxations of candidate slabs, 3 runs (at most 128 atoms): from 3.7 min (1 face) to 14 min (14 faces) on 16 vCPUs (AMD EPYC), summing to 21 min.", "r²SCAN relaxation in a fixed cell, 6 runs (cell with vacuum): from 40 s (72 atoms, 8 k-points, 3 steps) to 2.2 min (120 atoms, 4 k-points, 8 steps) on 16 vCPUs (Intel Xeon), summing to 7.1 min.", "r²SCAN single point, 11 runs: from 13 s (24 atoms, 42 k-points) to 1.7 min (120 atoms, 6 k-points, cell with vacuum) on 16 vCPUs (Intel Xeon), summing to 6.9 min.", "r²SCAN single point (12 atoms, 90 k-points): 14 s on 4 vCPUs (Intel Xeon).", "r²SCAN single point with band energies, 3 runs (cell with vacuum): from 56 s (72 atoms, 15 k-points, bands at 29 k-points) to 2.5 min (120 atoms, 6 k-points, bands at 14 k-points) on 16 vCPUs (Intel Xeon), summing to 4.6 min.", "r²SCAN single point with band energies, 2 runs (12 atoms, bands at 1 k-point): 6 s (32 k-points) and 6 s (48 k-points) on 4 vCPUs (Intel Xeon).", "HSE06 single point with band energies (12 atoms, 32 k-points, bands at 1 k-point): 11 s on 16 vCPUs (AMD EPYC).", "HSE06 single point, 3 runs (cell with vacuum): from 72 s (36 atoms, 6 k-points) to 2.1 min (72 atoms, 4 k-points) on 16 vCPUs (Intel Xeon), summing to 5.0 min.", "Together these used 12 vCPU-hours.", "These runs were for 3 cuts of its faces together."]}}